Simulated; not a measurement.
{"formula": "RuCuSb6", "space_group": "C2/m", "property": "electric field gradients and quadrupole couplings", "method": {"name": "r²SCAN+rVV10", "program": "dft", "known_error": "In our tests on 74 crystals, 83 quadrupole couplings of various elements lay typically 10% from the measured ones, and within 25% four times in five, though small ones can be far off."}, "notes": ["The gradients are for atoms at rest. Vzz is the tensor's principal value of largest size. A coupling is the size of eQVzz/h, for the isotope's tabulated quadrupole moment Q (Stone, IAEA, INDC(NDS)-0833, 2021). A site's number counts its element's sites in the structure's order.", "Spin–orbit coupling is left out, which can move the gradients at and beside Sb. In our tests it moved some heavy elements' by next to nothing, and Bi's in Bi₂Se₃ by over half."], "caution": "Some of these results are doubtful; see the notes after them.", "structure": {"cell": {"a": 13.131, "b": 9.304, "c": 9.285, "beta": 134.74}, "sites": [["Ru", "4e", 0.25, 0.25, 0], ["Cu", "4f", 0.25, 0.25, 0.5], ["Sb", "4i", 0.1537, 0, 0.3103], ["Sb", "4i", 0.1647, 0, 0.0116], ["Sb", "8j", 0.0028, 0.3447, 0.8437], ["Sb", "8j", 0.1549, 0.1596, 0.6576]], "relaxed_in": "r²SCAN+rVV10", "starting_structure": "a calculated one from the Alexandria database"}, "values": {"sites": {"Ru": {"Vzz_1e21_V_per_m2": 2.61, "asymmetry": 0.85, "isotope": "101Ru", "quadrupole_coupling_size_MHz": 29.1, "highest_NQR_line_MHz": 7.87}, "Cu": {"Vzz_1e21_V_per_m2": 0.77, "asymmetry": 0.95, "Vzz_axis": "at 12° to its shortest bond (to Sb)", "isotope": "63Cu", "quadrupole_coupling_size_MHz": 4.08, "highest_NQR_line_MHz": 2.33}, "Sb1": {"Vzz_1e21_V_per_m2": -6.49, "asymmetry": 0.5, "isotope": "121Sb", "quadrupole_coupling_size_MHz": 85.2, "highest_NQR_line_MHz": 24.5}, "Sb2": {"Vzz_1e21_V_per_m2": -27.3, "asymmetry": 0.75, "isotope": "121Sb", "quadrupole_coupling_size_MHz": 359, "highest_NQR_line_MHz": 98.9}, "Sb3": {"Vzz_1e21_V_per_m2": -20.0, "asymmetry": 0.25, "isotope": "121Sb", "quadrupole_coupling_size_MHz": 263, "highest_NQR_line_MHz": 77.8}, "Sb4": {"Vzz_1e21_V_per_m2": -18.9, "asymmetry": 0.4, "isotope": "121Sb", "quadrupole_coupling_size_MHz": 249, "highest_NQR_line_MHz": 72.5}}}, "ground_state": {"method": "r²SCAN+rVV10", "program": "dft", "energy_above_hull_meV_per_atom": 44, "magnetic_order": "none"}, "notes_on_the_results": {"notes": ["At Cu, a coarser mesh of k-points changes the gradient by 9%.", "By Löwdin's projections, Cu's d orbitals hold 9.66 electrons, and dxy + dx²−y² − (dxz + dyz)/2 − dz² is +0.02, with z along the axis of Vzz. These counts move charge from anions to cations, so they compare only between sites with like neighbours, and to about 0.03 electron. A positive imbalance makes Vzz more positive, but uneven p orbitals, which aren't counted, often outweigh it.", "At Ru, Sb1, Sb2, Sb3 and Sb4, a coarser mesh of k-points may change the gradient by up to a quarter, or by 0.04 × 10²¹ V/m² where it is small.", "Where the asymmetry is near 1, Vzz's sign and axis say little."]}, "run_times": {"this_property": ["r²SCAN+rVV10 single point with electric field gradients, 2 runs (16 atoms): 25 s (6×6×6 k-mesh) and 40 s (500 k-points) on 16 vCPUs (Intel Xeon).", "r²SCAN+rVV10 single point (16 atoms, 6×6×6 k-mesh): 55 s on 16 vCPUs (Intel Xeon).", "Together these used 32 vCPU-minutes."]}}